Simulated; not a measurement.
{"formula": "Ba2Ir3SbO12", "space_group": "C2", "property": "altermagnetism and spin splitting", "method": {"name": "r²SCAN", "program": "dft", "known_error": "Its classing of a given order agreed with a second analysis for all 137 antiferromagnets in our tests, so it is as sure as the calculated order and structure."}, "notes": ["These values belong to the calculated collinear order, which may well not be the real one, and another order would have others.", "The values leave out spin–orbit coupling.", "The remaining notes are on the crystal's structure and ground state.", "A non-collinear magnetic order, of which none was calculated, may be lower.", "The ground state's band edges weren't searched for again with spin–orbit coupling, so its gap with that may be too wide. The ground state's two gaps alone don't show whether spin–orbit coupling has inverted the bands.", "With spin–orbit coupling a gap in r²SCAN is usually too narrow, unless the bands are inverted, so it needn't be nearer the real one than the gap without.", "The magnetic orders were compared without spin–orbit coupling, which is strong on Ir, and can change which is lowest.", "r²SCAN can choose the wrong magnetic order, or give one to a crystal that really has none."], "caution": "The crystal's structure or ground state is in some doubt; see the notes after the results.", "structure": {"cell": {"a": 12.219, "b": 7.078, "c": 7.194, "beta": 125.01}, "sites": [["Ba", "4c", 0.1151, 0, 0.3612], ["Ir", "2a", 0, 0.4411, 0], ["Ir", "4c", 0.2482, 0.6871, 0.9985], ["Sb", "2b", 0, 0.4426, 0.5], ["O", "4c", 0.0837, 0.4238, 0.3291], ["O", "4c", 0.1171, 0.6477, 0.0585], ["O", "4c", 0.1181, 0.229, 0.0616], ["O", "4c", 0.1224, 0.2279, 0.6736], ["O", "4c", 0.1312, 0.6448, 0.6685], ["O", "4c", 0.1746, 0.9381, 0.9226]], "relaxed_in": "r²SCAN", "starting_structure": "a calculated one from the Alexandria database"}, "values": {"is_altermagnet": false, "largest_spin_moment_within_a_sphere_μB": 0.65}, "ground_state": {"method": "r²SCAN", "program": "dft", "energy_above_hull_meV_per_atom": 72, "magnetic_order": "antiferromagnetic"}, "notes_on_the_results": {"notes": ["In the calculated order, spins are opposed in all of the Ir1–Ir2 pairs at 3.50 Å and in all of the Ir2–Ir2 pairs at 3.54 Å. An element's sites are numbered as they come in the structure. The real crystal's pattern can be another.", "It isn't an altermagnet, since a translation takes one spin's atoms to the other's, which makes the two spins' bands the same at every k-point. None of the orders that were searched is one.", "The remaining notes are on the crystal's structure and ground state.", "The crystal's relaxation began in space group R-3m with 18 atoms in the primitive cell, and didn't keep that symmetry.", "Without a U, the gap in r²SCAN of a compound with moments on an open d shell can be several times too narrow.", "By the formula's charges, its Ir has four 5d electrons, and in an octahedron spin–orbit coupling usually leaves such an ion with no moment (J = 0). So the real crystal may well have no moments on Ir, and no order of them. In our tests K₂OsBr₆ and Ba₂YIrO₆ kept their moments even with the coupling, though both are really non-magnetic (Warzanowski et al., doi:10.1103/PhysRevB.108.125120, 2023; and Hammerath et al., arXiv:1707.06027, 2017)."]}}